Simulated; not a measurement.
{"formula": "La4CuGa3", "space_group": "P4/mmm", "property": "electric field gradients and quadrupole couplings", "method": {"name": "r²SCAN", "program": "dft", "known_error": "In our tests on 74 crystals, 83 quadrupole couplings of various elements lay typically 10% from the measured ones, and within 25% four times in five, though small ones can be far off."}, "notes": ["The gradients are for atoms at rest. Vzz is the tensor's principal value of largest size. A coupling is the size of eQVzz/h, for the isotope's tabulated quadrupole moment Q (Stone, IAEA, INDC(NDS)-0833, 2021). A site's number counts its element's sites in the structure's order."], "caution": "Some of these results are doubtful; see the notes after them.", "values": {"sites": {"La1": {"Vzz_1e21_V_per_m2": -2.84, "asymmetry": 0.0, "isotope": "139La", "quadrupole_coupling_size_MHz": 14.1, "highest_NQR_line_MHz": 3.03}, "La2": {"Vzz_1e21_V_per_m2": -6.83, "asymmetry": 0.0, "isotope": "139La", "quadrupole_coupling_size_MHz": 34.0, "highest_NQR_line_MHz": 7.29}, "Cu": {"Vzz_1e21_V_per_m2": -1.12, "asymmetry": 0.0, "Vzz_axis": "along c", "isotope": "63Cu", "quadrupole_coupling_size_MHz": 5.97, "highest_NQR_line_MHz": 2.98}, "Ga1": {"Vzz_1e21_V_per_m2": -4.15, "asymmetry": 0.0, "isotope": "69Ga", "quadrupole_coupling_size_MHz": 17.2, "highest_NQR_line_MHz": 8.58}, "Ga2": {"Vzz_1e21_V_per_m2": -4.56, "asymmetry": 0.0, "isotope": "69Ga", "quadrupole_coupling_size_MHz": 18.8, "highest_NQR_line_MHz": 9.42}}}, "structure": {"cell": {"a": 3.662, "c": 15.631}, "sites": [["La", "2g", 0, 0, 0.1183], ["La", "2g", 0, 0, 0.3716], ["Cu", "1c", 0.5, 0.5, 0], ["Ga", "1d", 0.5, 0.5, 0.5], ["Ga", "2h", 0.5, 0.5, 0.2412]], "relaxed_in": "r²SCAN", "starting_structure": "a calculated one from the Alexandria database"}, "ground_state": {"method": "r²SCAN", "program": "dft", "energy_above_hull_meV_per_atom": 80, "magnetic_order": "none"}, "notes_on_the_results": {"notes": ["By Löwdin's projections, Cu's d orbitals hold 9.72 electrons, and dxy + dx²−y² − (dxz + dyz)/2 − dz² is −0.03, with z along the axis of Vzz. These counts move charge from anions to cations, so they compare only between sites with like neighbours, and to about 0.03 electron. A positive imbalance makes Vzz more positive, but uneven p orbitals, which aren't counted, often outweigh it.", "At La1, La2, Ga1 and Ga2, a coarser mesh of k-points may change the gradient by up to a quarter, or by 0.04 × 10²¹ V/m² where it is small."]}, "run_times": {"this_property": ["r²SCAN single point with electric field gradients (8 atoms, 1,936 k-points): 18 s on 16 vCPUs (AMD EPYC).", "r²SCAN single point with electric field gradients (8 atoms, 864 k-points): 30 s on 4 vCPUs (AMD EPYC).", "r²SCAN single point (8 atoms, 400 k-points): 35 s on 4 vCPUs (AMD EPYC).", "Together these used 9.1 vCPU-minutes."]}}